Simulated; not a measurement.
{"formula": "Ti2TaRh3", "space_group": "P4/mmm", "property": "Bader charges", "method": {"name": "r²SCAN, with Bader's analysis of the density", "program": "our DFT code", "known_error": "In our tests on over 100 crystals, our DFT code's and VASP's mean charges of an element differed by 0.01 e in the median, and by about 0.3 e at most, in perchlorates, where our DFT code's match a calculation with all the electrons."}, "notes": ["Sites are numbered by element in the order of the structure's list, and are given only where an element's atoms differ by 0.05 e or more.", "A Bader charge is not an oxidation state: in a salt it's usually smaller, and in an alloy it also counts how the atoms share the space.", "Our own script averages the atoms' charges, and gives any maximum of the density on a bond between two like atoms of a non-metal or metalloid to those atoms.", "Electrons between the atoms, as in an electride, count as an atom's unless the density has a maximum there.", "The values leave out spin–orbit coupling."], "structure": {"cell": {"a": 2.917, "c": 10.571}, "sites": [["Ti", "2g", 0, 0, 0.3384], ["Ta", "1a", 0, 0, 0], ["Rh", "1d", 0.5, 0.5, 0.5], ["Rh", "2h", 0.5, 0.5, 0.1825]], "relaxed_in": "r²SCAN", "starting_structure": "a calculated one from the Alexandria database"}, "values": {"mean_charges_e": {"Ti": 1.44, "Ta": 1.06, "Rh": -1.32}, "charges_of_unlike_sites_e": {"Rh1": -1.41, "Rh2": -1.27}, "mean_basin_volumes_Å3": {"Ti": 9.3, "Ta": 14.5, "Rh": 18.9}}, "ground_state": {"method": "r²SCAN", "program": "our DFT code", "energy_above_hull_meV_per_atom": 41, "magnetic_order": "none"}, "run_times": {"this_property": ["Our DFT code, r²SCAN single point with Bader charges (6 atoms, 972 k-points): 20 s on 4 vCPUs (AMD EPYC)."]}}